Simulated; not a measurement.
{"formula": "Mg4Ir7P6", "space_group": "Im-3m", "property": "orbital make-up of the electronic states", "method": {"name": "r²SCAN, with Löwdin's projections of the states", "program": "our DFT code", "known_error": "In our tests on 61 crystals, our DFT code and VASP agreed within 0.05 eV on a centre and 1 point on a share nine times in ten, but another choice of orbitals often changes a share by 10 to 60% of itself, and typically moves a centre by 0.1 eV, or by 0.3 for an early metal's d and 0.7 for a metal's p."}, "notes": ["Our DFT code projects the states on free atoms' orbitals, made orthogonal by Löwdin's method, and our own script averages over energy, so counts and shares are approximate.", "A shell's centre is the mean energy of the middle 80% of its filled states, over all its element's atoms, and its marks are the means around their 10% and 90% points. Its count includes its share of the bonds, so a formally empty shell has one too.", "Energies are from the Fermi level, and states are counted down to −12 eV, or −17 for P 3p. A shell may have gaps between its marks, so its centre is a mean and needn't be a level. Weight in a distant band can pull a mark far out, and the centre too.", "Densities of states are of both spins, and are converged to about 5%, except beside narrow peaks and in dips. Those at the Fermi level are averaged over about 0.1 eV, so beside a steep edge they take in its tail.", "The rest of the states lies in shells that aren't named, such as most elements' outer s, or in no orbital, as between the atoms. Most metals' empty p shells aren't projected on, so their neighbours' counts and shares take in part of that weight.", "These states are calculated without spin–orbit coupling, which would split Ir 5d."], "values": {"filled_shells": {"Ir 5d": {"electrons_per_atom": 8.0, "centre_eV": -3.79, "lower_mark_eV": -6.8, "upper_mark_eV": -1.4}, "P 3p": {"electrons_per_atom": 3.8, "centre_eV": -5.58, "lower_mark_eV": -8.3, "upper_mark_eV": -2.0}}, "states_at_the_fermi_level_per_eV_per_atom": 0.24, "mean_states_per_eV_per_atom_in_ranges_from_the_fermi_level": {"−1.5 to 0 eV": 0.29, "−0.3 to 0 eV": 0.27, "0 to 0.3 eV": 0.22, "0 to 1.5 eV": 0.3}, "shares_at_the_fermi_level_percent": {"Ir 5d": 50, "P 3p": 23, "the rest": 27}, "states_at_the_fermi_level_per_eV_per_atom_of_its_element": {"Ir 5d": 0.29, "P 3p": 0.15}}, "structure": {"cell": {"a": 7.884}, "sites": [["Mg", "8c", 0.25, 0.25, 0.25], ["Ir", "2a", 0, 0, 0], ["Ir", "12d", 0.25, 0, 0.5], ["P", "12e", 0.3197, 0, 0]], "relaxed_in": "r²SCAN", "starting_structure": "a calculated one from the Open Quantum Materials Database"}, "ground_state": {"method": "r²SCAN", "program": "our DFT code", "energy_above_hull_meV_per_atom": 0, "magnetic_order": "none"}, "notes_on_the_results": {"notes": ["Within 1.5 eV of the Fermi level the density of states, per eV and atom and averaged over about 0.1 eV, is highest (1.18) at the lower end of that range. Within 1.5 eV of the Fermi level it is lowest (0.19) at −0.60 eV."]}, "run_times": {"this_property": ["Our DFT code, r²SCAN single point with density of states (17 atoms, 7×7×7 k-mesh, 12×12×12 k-mesh for the density of states): 18 s on 16 vCPUs (AMD EPYC)."]}}